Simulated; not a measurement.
{"formula": "TbHICl", "space_group": "R3m", "property": "effective masses", "method": {"name": "r²SCAN+rVV10 without spin–orbit coupling or phonons, as the bare bands' conductivity masses, averaged over each edge's carriers at 300 K", "program": "Our DFT code and BoltzTraP2 26.3.1", "known_error": "We have no test with 4f electrons in the core, and in our tests against HSE06 with spin–orbit coupling, r²SCAN's mean masses were 8% off for the electrons of 12 semiconductors and 13% off for the holes of nine, which were mostly too light."}, "notes": ["A carrier's mass is the harmonic mean over directions.", "The distance to the next band is the least at one k-point, among the states within 0.1 eV of the edge.", "Spin–orbit coupling on its heavy atoms can change the masses markedly.", "Real 4f levels, which are left out, can lie within the gap, and then take the place of a band edge.", "Coordinates of k are in the reciprocal axes of the conventional cell.", "The remaining notes are on the crystal's structure and ground state.", "Tb is calculated as trivalent, with its 4f electrons held in the core, so their moment and levels are left out. Its PAW file is pslibrary's, regenerated with an added f projector that was set by agreement with VASP.", "The gap in r²SCAN+rVV10 is usually too narrow, but the 4f levels that are left out, above all Pr's and Tb's, can really lie inside a wide gap, and make the real one narrower still.", "With spin–orbit coupling a gap in r²SCAN+rVV10 is usually too narrow, so it needn't be nearer the real one than the gap without.", "The ground state's values with spin–orbit coupling are our DFT code's without it, plus the changes that VASP finds in r²SCAN, since our DFT code can't add it with our PAW files that hold 4f electrons in the core."], "caution": "The crystal's structure or ground state is in some doubt; see the notes after the results.", "values": {"electron_mass_mₑ": 1.3, "electron_masses_by_direction_mₑ": {"in the ab plane": 1.6, "along c": 1.0}, "electron_density_of_states_mass_mₑ": 5.2, "effective_density_of_conduction_states_at_300_K_per_cm3": 3e+20, "conduction_bottom_at": "near k = (0.18, 0, 0)", "distance_to_the_next_conduction_band_eV": 0.26, "hole_mass_mₑ": 1.7, "hole_masses_by_direction_mₑ": {"in the ab plane": 1.2, "along c": 7.0}, "hole_density_of_states_mass_mₑ": 3.9, "effective_density_of_valence_states_at_300_K_per_cm3": 1.9e+20, "valence_top_at": "near k = (0.01, 0.04, 1.5)", "distance_to_the_next_valence_band_eV": 0.0}, "structure": {"cell": {"a": 3.874, "c": 21.3}, "sites": [["Tb", "3a", 0, 0, 0], ["H", "3a", 0, 0, 0.3356], ["I", "3a", 0, 0, 0.7681], ["Cl", "3a", 0, 0, 0.5874]], "relaxed_in": "r²SCAN+rVV10", "starting_structure": "a calculated one from the Alexandria database"}, "ground_state": {"method": "r²SCAN+rVV10", "program": "our DFT code", "energy_above_hull_meV_per_atom": 15, "magnetic_order_without_4f_moments": "none"}, "notes_on_the_results": {"notes": ["The remaining notes are on the crystal's structure and ground state.", "The ground state's band edges weren't searched for again with spin–orbit coupling, so its gap with that may be too wide."]}, "run_times": {"this_property": ["Our DFT code, r²SCAN+rVV10 single point with band energies, 6 runs (4 atoms, 108 k-points): from 10 s (bands at 2 k-points) to 26 s (bands at 320 k-points) on 4 vCPUs (Intel Xeon), summing to 1.7 min.", "BoltzTraP2, band interpolation and Boltzmann transport (4 atoms, 6 bands, 486 irreducible k-points): 9 s on 4 vCPUs (AMD EPYC).", "Together these used 7.3 vCPU-minutes."]}}